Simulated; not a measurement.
{"fragment": "MoCl5", "formula": "MoCl5", "face": "β-Mo₂N(001)", "about": "Part of a network of reactions for the thermal atomic layer deposition of Mo2N on itself. The slab was cut from the crystal at rev-vdW-DF2's lattice (a = 4.244, c = 7.987 Å), and is 10.3 Å thick, with its lowest 67% of atoms held and Mo and N outermost. In rev-vdW-DF2 it had the lowest surface energy of 12 endings with the film's own formula, of 8 low-index faces that aren't polar, each in its smallest cell. In rev-vdW-DF2's tests of this slab with Cl, CO and an adatom, a finer k-mesh than the energies' moved an energy of adsorption by up to 0.03 eV (1.3%), a wider cell (where the site was the same) by 0.01 eV (0.4%), and more held layers by 0.01 eV (0.6%), where the percentages are of those energies' mean size. In rev-vdW-DF2 3.5% of the bulk crystal's phonon modes are imaginary, down to 125i cm⁻¹, so it may distort, though this slab didn't. By that functional's static energies this ending would take up more N wherever the film is stable, so a lone fragment here binds to a face that would probably be partly covered. Vibrations are taken on a rigid slab, so by the reduced mass the stretch of a bond to one of its N, other than H's, can be a quarter or more too low. The film is taken to be this form of the crystal, though it may grow in another, or be amorphous.", "method": "Plane-wave PAW DFT. rev-vdW-DF2 made the structures and vibrations, from starts that learned potentials proposed, and r²SCAN+rVV10, optB88-vdW and RPBE are single points on those structures. optB88-vdW is close kin to rev-vdW-DF2, so their agreement shows little, and RPBE has no dispersion, so it binds large fragments too weakly. A star marks what is adsorbed. Each fragment is alone in its cell on a clean face, where a film that grows is crowded and rough. Energies are electronic, with no zero-point energy unless they say so. The slab is Mo72N36, with its lowest 72 atoms held, in a cell of 1.08 nm² by 27.5 Å, with a dipole correction. Its k-mesh is 2×2 shifted for structures and 3×3 shifted for energies, which are extrapolated from a Gaussian smearing of 0.2 eV. Each energy had a search for lower electronic states. rev-vdW-DF2's also tested for a magnet, and the other methods have spin only where it found one. Free molecules and solids were relaxed in rev-vdW-DF2 too, in cells and meshes of their own, and each method has one cutoff for them and the slab. Atoms count as bonded within 1.22 times the sum of their covalent radii plus 0.1 Å, and hollows of different stacking aren't told apart. Wavenumbers are with the slab held still, so by the reduced mass the stretch of a bond to one of its atoms is too low, by up to about half where that atom is much the lighter.", "search": "The learned potential PET-MAD relaxed 112 starts, which were made by bringing the free molecule down onto the face, and as that could put its centre on the slab, 72 more that were docked. It then tried 96 changes to the lowest. Another learned potential relaxed 144 more starts. DFT relaxed 5 of the proposed structures.", "known_errors": ["Against 9 binding energies of H, O and small molecules on Ru, Rh and Ir, derived from measurements, the mean absolute error was 0.33 eV (29% of the mean size) in rev-vdW-DF2, 0.49 (43%) in r²SCAN+rVV10, 0.33 (29%) in optB88-vdW and 0.29 (25%) in RPBE. In rev-vdW-DF2, all of them were too strong. RPBE's error is mostly that of NH₃ and two alkanes, which it binds too weakly or not at all. In rev-vdW-DF2, 7 differences between them of over 0.2 eV (0.61 on average) were 25% off, and 100% had the right sign. So rev-vdW-DF2 missed our pass mark (0.2 eV and 25%, with differences under 50% off and 85% right in sign). Trends between faces are barely tested. No measured case had a halogen, a precursor or a large ligand, or was on Mo or a compound.", "In all 26 whole reactions that were checked against tabulated enthalpies (of metal halides, carbonyls and RuO₄), all four methods put the way from the gaseous precursor to the film too far uphill, by a mean 1.6 to 1.9 eV a molecule (47% to 57% of the mean size). Their spread doesn't show this error, and how it's shared among the steps is unknown.", "A random 75 early fragments were searched again, about three times as hard and from another seed. In rev-vdW-DF2 that found a state over 0.1 eV lower (3% of a mean formation energy) in 6 of them, by at most 0.8 eV. The larger ones among them had had about 50 to 65 starts on PET-MAD, where later ones have 112."], "first_starts_that_became_something_else_on_PET-MAD": {"MoCl4* + Cl*": 39, "MoCl3* + 2 Cl*": 20, "MoCl2* + 3 Cl*": 4}, "adsorption_energy_eV": {"reaction": "MoCl5(g) → MoCl5*", "unpaired_electrons_in_the_gas": 1, "rev-vdW-DF2": -6.74, "r²SCAN+rVV10": -7.54, "optB88-vdW": -6.73, "RPBE": -4.72, "range": "2.82 eV, 44% of their mean size (0.81 eV without RPBE)", "signs": "agree"}, "formation_energy_eV": {"reaction": "Mo(solid) + 5 HCl(g) → MoCl5* + 2.5 H2(g)", "rev-vdW-DF2": -7.41, "r²SCAN+rVV10": -8.31, "optB88-vdW": -7.75, "RPBE": -5.21, "range": "3.10 eV, 43% of their mean size (0.90 eV without RPBE)", "signs": "agree"}, "desorption": {"about": "Whole, by detailed balance with an ideal gas, assuming that every collision sticks with no barrier, on 15 sites a nm². It may react sooner. The adsorbate's atoms vibrate harmonically on a rigid slab, with imaginary modes and those under 50 cm⁻¹ raised to that, which understates the entropy of what is loosely bound.", "°C": [200, 300, 400], "rev-vdW-DF2_zero_point_change_on_adsorbing_eV": 0.04, "free_energy_of_adsorption_at_10_Pa_eV": {"rev-vdW-DF2": [-5.19, -4.88, -4.58], "r²SCAN+rVV10": [-5.99, -5.69, -5.38], "optB88-vdW": [-5.18, -4.88, -4.57], "RPBE": [-3.18, -2.87, -2.56]}, "log10_rate_constant_per_s": {"rev-vdW-DF2": [-51.6, -39.3, -30.7], "r²SCAN+rVV10": [-60.2, -46.4, -36.7], "optB88-vdW": [-51.5, -39.2, -30.6], "RPBE": [-30.2, -21.6, -15.6], "range": [30.0, 24.8, 21.1], "range_without_RPBE": [8.7, 7.2, 6.1]}}, "in_rev-vdW-DF2": {"bonded": "Mo to 4 Mo; Cl to 1 Mo (×4)", "bonds_to_the_slab_Å": {"Mo1–Mo(s)": [2.95, 2.95, 3.02, 3.02], "Cl2–Mo(s)": [2.42], "Cl3–Mo(s)": [2.42], "Cl5–Mo(s)": [2.42], "Cl6–Mo(s)": [2.42]}, "own_bonds_Å": {"Mo1–Cl2": 2.45, "Mo1–Cl3": 2.43, "Mo1–Cl4": 2.38, "Mo1–Cl5": 2.45, "Mo1–Cl6": 2.43}, "bader_charge_e": -1.36, "bader_charges_e": {"Mo1": 1.24, "Cl2": -0.53, "Cl3": -0.52, "Cl4": -0.51, "Cl5": -0.53, "Cl6": -0.52}, "work_function_eV": {"clean": 4.15, "with_it": 5.52}, "d_band_centre_of_the_bonded_atoms_when_clean_eV": -0.3, "moment_of_the_cell_μB": 0.99, "largest_move_of_a_slab_atom_Å": 0.13, "wavenumbers_cm-1": "59 60 96 117 123 140 144 151 158 219 233 244 248 275 287 292 298 333", "poses_and_their_eV_above_it_on_the_structures_mesh": [["Mo to 4 Mo; Cl to 1 Mo (×4)", 0.0], ["Mo to 3 Mo and 1 N; Cl to 1 Mo (×2); Cl to 2 Mo (×2)", 0.52], ["Mo to 3 Mo and 1 N; Cl to 2 Mo (×2); Cl to 1 Mo (×2)", 0.52], ["Mo to 3 Mo and 1 N; Cl to 2 Mo (×3); Cl to 1 Mo", 0.52]], "structure_Å": "Mo1 0.00 0.00 1.92; Cl2 1.72 -1.73 2.19; Cl3 -1.72 -1.71 2.14; Cl4 0.00 0.00 4.30; Cl5 -1.72 1.73 2.19; Cl6 1.72 1.71 2.14; Mo(s) 1.48 1.47 -0.26; Mo(s) -1.48 -1.48 -0.26; Mo(s) 1.44 -1.46 -0.20; Mo(s) -1.45 1.45 -0.20"}, "doubts": ["Some of these results are doubtful; see the notes after them."], "notes_on_the_results": {"doubts": ["It has a moment in r²SCAN+rVV10 that differs from rev-vdW-DF2's by over 2 μB, so that energy may include the slab's own magnetism."]}, "run_times": ["a search for a fragment's poses with the learned potential PET-MAD (114 atoms): 1,841 s on 16 vCPUs (Intel Xeon).", "relaxations with a learned potential, and not DFT (114 atoms): 23 s on one shared H100.", "rev-vdW-DF2 relaxation of a slab, 6 runs (108 to 114 atoms): 56 to 744 s each on 16 vCPUs (AMD EPYC, Intel Xeon).", "rev-vdW-DF2 single point on a slab, with a search for lower electronic states, 2 runs (108 atoms): 31 to 1,487 s each on 16 vCPUs (AMD EPYC, Intel Xeon).", "r²SCAN+rVV10 single point on a slab, with a search for lower electronic states (108 atoms): 227 s on 16 vCPUs (AMD EPYC).", "optB88-vdW single point on a slab, with a search for lower electronic states (108 atoms): 95 s on 16 vCPUs (Intel Xeon).", "RPBE single point on a slab, with a search for lower electronic states (108 atoms): 122 s on 16 vCPUs (Intel Xeon).", "rev-vdW-DF2 single point on a slab, with a search for lower electronic states (114 atoms): 569 s on 32 vCPUs (Intel Xeon).", "rev-vdW-DF2 force constants of an adsorbate by finite differences in the DFT code (114 atoms): 1,046 s on 16 vCPUs (AMD EPYC).", "r²SCAN+rVV10 single point on a slab, with a search for lower electronic states (114 atoms): 873 s on 32 vCPUs (Intel Xeon).", "optB88-vdW single point on a slab, with a search for lower electronic states (114 atoms): 751 s on 32 vCPUs (Intel Xeon).", "RPBE single point on a slab, with a search for lower electronic states (114 atoms): 283 s on 32 vCPUs (Intel Xeon)."]}